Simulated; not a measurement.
{"material": "Sb on GaN(000-1)", "family": "contacts to nitride semiconductors", "design": {"semiconductor": "GaN", "face": "(000-1)", "contact": "Sb"}, "name": "Sb on GaN(000-1)", "semiconductor": "GaN", "semiconductor_face": "(000-1)", "contact": "Sb", "contact_structure": "arsenic type", "contact_space_group": "R-3m", "spin": "none, so any magnetic order is left out", "terminating_element": null, "segregated_element": null, "method": "Periodic cells of alternating semiconductor and contact, each with two interfaces and its own orientation of the contact, which takes the strain. The learned potential PET-MAD chose each cell's endings and arrangement. Our DFT code then relaxed all but the semiconductor's middle in r²SCAN (PAW, 480 eV). A barrier joins r²SCAN's Fermi level to the bulk's HSE06 band edges through the electrostatic potential in that middle, with spin–orbit coupling in the valence edge. It is the named face's, and the interface energy is the mean of that face's and the opposite one's. The interface energy is against the bulk semiconductor and the strained contact, whose strain energy is the learned potential's, at the chemical potentials given, which are in the middle of any range that is left free, and against the pure element for any added atoms. That with no reservoir has each cell at the potentials that favour it least, of those that the two crystals allow. A relaxation has settled once its forces are under 0.12 eV/Å and the next step promises under 0.03 eV, or once they are under 0.35 eV/Å and two steps have gained under 0.03 eV.", "check_against_measurements": {"summary": "This method failed its comparison with measurements on such contacts. Against published electron barriers of 13 contacts on GaN and AlN, it was 1.16 eV off (root mean square), though studies of n-type and p-type layers differ by more than that among themselves. Within one study, the difference between two contacts was 1.00 eV off, which is worse than the 0.42 eV of predicting none. AlGaN₂, BN, most compounds and interface energies are unchecked. That comparison came before the search was made to favour stoichiometric faces, and a rerun of most of its cases was still worse than predicting none. The calculated gaps of GaN and AlN are 3.15 and 5.61 eV, against a measured 3.43 (Liu et al., MRS Proceedings) and 6.02 (Physical Review B 82, 075208, 2010). So these values are this method's, and aren't known to be a real contact's.", "properties": {}}, "notes": ["with one cell, the barrier is that of the arrangement found, and another search could give a different one", "on this polar face the barrier is rough, as the potential's slope in the semiconductor's middle is followed in a straight line to the face", "every interface is clean and at 0 K; the search lets the outer 3 to 4 Å of each crystal mix, which for a reactive metal can take up most or all of the contact, as that may be only 11 Å thick", "the search is short and can miss the lowest arrangement, and the barriers have no image lowering or band bending", "the k-mesh is shifted to leave out the zone's centre, so states at a band's very edge aren't sampled; a negative barrier means that the Fermi level lies in the band, and its size is rough", "VASP supplied the band edges' small steps from the k-mesh to the true extrema, and the spin–orbit shift", "in choosing the cells, any more or less N than a stoichiometric face has was priced at whichever end of the semiconductor's range of chemical potentials favours it least", "the search could add or remove outer atoms, so the element that meets the contact needn't be the one that usually ends this face"], "electron_barrier_eV": 0.7, "hole_barrier_eV": 2.46, "hse06_band_gap_eV": 3.15, "interface_energy_J_per_m2": 1.26, "interface_energy_with_no_reservoir_J_per_m2": 1.26, "values_are": "means over the cells", "cells_without_a_result": 0, "barrier_standard_error_eV": 0.27, "barrier_standard_error_is": "from the 0.27 eV by which such a contact's cells usually scatter", "chemical_potentials_against_the_elements_eV": {"Ga": -0.65, "N": -0.65, "Sb": 0.0}, "cells": [{"contact_face": "(0001)", "contact_strains_percent": [-2.8, -2.8], "area_angstrom2": 61.6, "formula": "Ga63N63Sb29", "electron_barrier_eV": 0.7, "hole_barrier_eV": 2.46, "interface_energy_J_per_m2": 1.26, "rough_electron_barrier_at_the_opposite_face_eV": 0.45, "k_mesh": [4, 4, 1], "largest_force_eV_per_angstrom": 0.048, "relaxation_settled": true, "thickest_mixed_layer_angstrom": 0.0, "contact_atoms": 29, "contact_atoms_over_3.6_angstrom_from_the_semiconductors": 17, "structure_from_the_learned_potential": {"lattice_angstrom": [[6.377, 5.523, 0.0], [-7.971, 2.761, 0.0], [3.115, 1.003, 38.955]], "species": ["Sb", "Sb", "Sb", "Sb", "Sb", "Sb", "Sb", "Ga", "Ga", "Ga", "Ga", "Ga", "Ga", "Ga", "N", "N", "N", "N", "N", "N", "N", "Ga", "Ga", "Ga", "Ga", "Ga", "Ga", "Ga", "N", "N", "N", "N", "N", "N", "N", "Ga", "Ga", "Ga", "Ga", "Ga", "Ga", "Ga", "N", "N", "N", "N", "N", "N", "N", "Ga", "Ga", "Ga", "Ga", "Ga", "Ga", "Ga", "N", "N", "N", "N", "N", "N", "N", "Ga", "Ga", "Ga", "Ga", "Ga", "Ga", "Ga", "N", "N", "N", "N", "N", "N", "N", "Ga", "Ga", "Ga", "Ga", "Ga", "Ga", "Ga", "N", "N", "N", "N", "N", "N", "N", "Ga", "Ga", "Ga", "Ga", "Ga", "Ga", "Ga", "N", "N", "N", "N", "N", "N", "N", "Ga", "Ga", "Ga", "Ga", "Ga", "Ga", "Ga", "N", "N", "N", "N", "N", "N", "N", "Ga", "Ga", "Ga", "Ga", "Ga", "Ga", "Ga", "N", "N", "N", "N", "N", "N", "N", "Sb", "Sb", "Sb", "Sb", "Sb", "Sb", "Sb", "Sb", "Sb", "Sb", "Sb", "Sb", "Sb", "Sb", "Sb", "Sb", "Sb", "Sb", "Sb", "Sb", "Sb", "Sb"], "cartesian_positions_angstrom": [[1.607, 4.599, -15.044], [-3.08, 5.608, -13.499], [-4.921, 2.801, -13.495], [-1.563, 2.618, -13.498], [1.305, 2.304, -13.29], [-0.246, 5.992, -13.292], [3.737, 5.492, -13.291], [-4.77, 2.758, -10.774], [-3.192, 5.508, -10.775], [-1.598, 2.767, -10.775], [3.184, 5.503, -10.681], [1.586, 2.769, -10.678], [0.017, 5.521, -10.679], [6.377, 5.518, -10.334], [-3.188, 3.677, -10.09], [3.192, 3.662, -10.066], [1.608, 6.449, -10.067], [-0.014, 3.683, -10.067], [-6.358, 3.679, -10.041], [-1.604, 0.93, -10.043], [-1.6, 6.422, -10.043], [-3.188, 3.678, -8.121], [3.193, 3.676, -8.093], [1.595, 6.444, -8.093], [-0.004, 3.676, -8.093], [-6.347, 3.687, -8.044], [-1.616, 0.938, -8.046], [-1.601, 6.409, -8.046], [-0.0, -0.004, -7.494], [3.182, 5.514, -7.47], [1.594, 2.765, -7.47], [0.007, 5.515, -7.47], [-4.768, 2.754, -7.467], [-3.198, 5.508, -7.467], [-1.599, 2.771, -7.467], [-4.775, 2.758, -5.498], [-3.193, 5.516, -5.498], [-1.595, 2.767, -5.498], [0.005, 5.521, -5.499], [0.001, -0.001, -5.501], [1.594, 2.764, -5.499], [3.187, 5.519, -5.499], [-6.376, 3.679, -4.886], [3.188, 3.68, -4.878], [-3.188, 3.68, -4.874], [-1.595, 6.441, -4.886], [-1.594, 0.92, -4.886], [0.0, 3.681, -4.878], [1.595, 6.441, -4.878], [-6.377, 3.682, -2.917], [3.188, 3.682, -2.917], [-3.188, 3.682, -2.917], [-1.594, 6.443, -2.917], [-1.594, 0.92, -2.917], [0.0, 3.682, -2.917], [1.594, 6.443, -2.917], [-4.783, 2.761, -2.277], [-3.188, 5.522, -2.277], [-1.594, 2.761, -2.277], [0.0, 5.522, -2.277], [0.0, 0.0, -2.277], [1.594, 2.761, -2.277], [3.188, 5.522, -2.277], [-4.783, 2.761, -0.32], [-3.188, 5.522, -0.32], [-1.594, 2.761, -0.32], [0.0, 5.522, -0.32], [0.0, 0.0, -0.32], [1.594, 2.761, -0.32], [3.188, 5.522, -0.32], [-6.377, 3.682, 0.32], [3.188, 3.682, 0.32], [-3.188, 3.682, 0.32], [-1.594, 6.443, 0.32], [-1.594, 0.92, 0.32], [0.0, 3.682, 0.32], [1.594, 6.443, 0.32], [-6.377, 3.682, 2.277], [3.188, 3.682, 2.277], [-3.188, 3.682, 2.277], [-1.594, 6.443, 2.277], [-1.594, 0.92, 2.277], [0.0, 3.682, 2.277], [1.594, 6.443, 2.277], [-4.783, 2.761, 2.917], [-3.188, 5.522, 2.917], [-1.594, 2.761, 2.917], [0.0, 5.522, 2.917], [0.0, 0.0, 2.917], [1.594, 2.761, 2.917], [3.188, 5.522, 2.917], [-4.782, 2.764, 4.862], [-3.188, 5.525, 4.867], [-1.593, 2.765, 4.862], [0.0, 5.526, 4.863], [0.002, 0.004, 4.863], [1.595, 2.766, 4.866], [3.19, 5.526, 4.866], [-6.376, 3.682, 5.51], [3.188, 3.685, 5.508], [-3.188, 3.68, 5.513], [-1.592, 6.447, 5.51], [-1.591, 0.926, 5.513], [-0.004, 3.686, 5.513], [1.592, 6.447, 5.51], [-6.377, 3.688, 7.452], [1.597, 6.449, 7.452], [-1.594, 6.445, 7.451], [-1.596, 0.929, 7.456], [-0.002, 3.683, 7.456], [-3.185, 3.685, 7.456], [3.188, 3.687, 7.458], [-3.179, 5.519, 8.08], [3.189, 5.54, 8.087], [1.582, 2.759, 8.087], [0.0, 0.005, 8.109], [0.002, 5.527, 8.112], [-4.784, 2.766, 8.118], [-1.594, 2.766, 8.131], [-3.25, 5.567, 10.028], [3.183, 5.459, 10.036], [1.657, 2.801, 10.037], [0.004, 0.015, 10.044], [-0.006, 5.53, 10.048], [-4.776, 2.763, 10.056], [-1.592, 2.77, 10.075], [3.189, 3.688, 10.645], [-1.608, 6.449, 10.665], [-6.376, 3.698, 10.693], [1.598, 6.444, 10.698], [-1.607, 0.916, 10.697], [0.016, 3.684, 10.702], [-3.185, 3.706, 10.702], [-1.767, 6.451, 12.812], [-1.686, 0.761, 12.835], [0.197, 3.674, 12.846], [-3.287, 3.86, 12.847], [-6.262, 3.846, 12.842], [1.7, 6.271, 12.849], [-0.869, 2.378, 16.22], [-4.858, 3.768, 16.208], [2.34, 5.149, 16.235], [-1.678, 6.538, 16.243], [0.735, 6.991, 17.779], [4.718, 5.614, 17.825], [-2.462, 4.225, 17.784], [1.524, 2.843, 17.786], [-3.268, 1.939, 20.26], [-7.225, 3.311, 20.268], [-0.068, 4.683, 20.142], [-4.061, 6.054, 20.26], [-1.636, 6.494, 21.781], [2.279, 5.141, 21.783], [-4.849, 3.768, 21.879], [-0.855, 2.426, 21.786]]}, "structure_relaxed_in_r2scan": {"lattice_angstrom": [[6.377, 5.523, 0.0], [-7.971, 2.761, 0.0], [3.416, 0.884, 39.387]], "species": ["Sb", "Sb", "Sb", "Sb", "Sb", "Sb", "Sb", "Ga", "Ga", "Ga", "Ga", "Ga", "Ga", "Ga", "N", "N", "N", "N", "N", "N", "N", "Ga", "Ga", "Ga", "Ga", "Ga", "Ga", "Ga", "N", "N", "N", "N", "N", "N", "N", "Ga", "Ga", "Ga", "Ga", "Ga", "Ga", "Ga", "N", "N", "N", "N", "N", "N", "N", "Ga", "Ga", "Ga", "Ga", "Ga", "Ga", "Ga", "N", "N", "N", "N", "N", "N", "N", "Ga", "Ga", "Ga", "Ga", "Ga", "Ga", "Ga", "N", "N", "N", "N", "N", "N", "N", "Ga", "Ga", "Ga", "Ga", "Ga", "Ga", "Ga", "N", "N", "N", "N", "N", "N", "N", "Ga", "Ga", "Ga", "Ga", "Ga", "Ga", "Ga", "N", "N", "N", "N", "N", "N", "N", "Ga", "Ga", "Ga", "Ga", "Ga", "Ga", "Ga", "N", "N", "N", "N", "N", "N", "N", "Ga", "Ga", "Ga", "Ga", "Ga", "Ga", "Ga", "N", "N", "N", "N", "N", "N", "N", "Sb", "Sb", "Sb", "Sb", "Sb", "Sb", "Sb", "Sb", "Sb", "Sb", "Sb", "Sb", "Sb", "Sb", "Sb", "Sb", "Sb", "Sb", "Sb", "Sb", "Sb", "Sb"], "cartesian_positions_angstrom": [[1.387, 4.919, -14.882], [-3.293, 5.501, -13.464], [-4.544, 2.699, -13.424], [-1.478, 2.542, -13.462], [1.497, 2.412, -13.437], [-0.478, 6.341, -13.259], [3.706, 5.484, -13.292], [-4.738, 2.745, -10.768], [-3.21, 5.508, -10.77], [-1.585, 2.767, -10.784], [3.178, 5.506, -10.696], [1.59, 2.79, -10.785], [-0.004, 5.546, -10.756], [6.382, 5.519, -10.403], [-3.168, 3.68, -10.057], [3.18, 3.669, -10.051], [1.596, 6.437, -10.05], [-0.001, 3.702, -10.091], [-6.35, 3.689, -10.078], [-1.6, 0.932, -10.03], [-1.62, 6.427, -10.022], [-3.181, 3.682, -8.118], [3.187, 3.678, -8.108], [1.589, 6.442, -8.106], [0.001, 3.685, -8.133], [-6.349, 3.695, -8.091], [-1.611, 0.937, -8.064], [-1.605, 6.418, -8.063], [0.007, 0.003, -7.478], [3.182, 5.52, -7.457], [1.59, 2.766, -7.466], [0.001, 5.516, -7.459], [-4.773, 2.76, -7.462], [-3.201, 5.514, -7.449], [-1.588, 2.773, -7.458], [-4.779, 2.761, -5.508], [-3.194, 5.519, -5.501], [-1.592, 2.767, -5.506], [0.002, 5.519, -5.506], [0.003, 0.002, -5.509], [1.591, 2.764, -5.511], [3.186, 5.521, -5.504], [-6.375, 3.683, -4.875], [3.185, 3.681, -4.869], [-3.188, 3.68, -4.868], [-1.595, 6.444, -4.875], [-1.593, 0.921, -4.876], [0.001, 3.682, -4.868], [1.594, 6.444, -4.871], [-6.377, 3.682, -2.917], [3.188, 3.682, -2.917], [-3.188, 3.682, -2.917], [-1.594, 6.443, -2.917], [-1.594, 0.92, -2.917], [0.0, 3.682, -2.917], [1.594, 6.443, -2.917], [-4.783, 2.761, -2.277], [-3.188, 5.522, -2.277], [-1.594, 2.761, -2.277], [0.0, 5.522, -2.277], [0.0, 0.0, -2.277], [1.594, 2.761, -2.277], [3.188, 5.522, -2.277], [-4.783, 2.761, -0.32], [-3.188, 5.522, -0.32], [-1.594, 2.761, -0.32], [0.0, 5.522, -0.32], [0.0, 0.0, -0.32], [1.594, 2.761, -0.32], [3.188, 5.522, -0.32], [-6.377, 3.682, 0.32], [3.188, 3.682, 0.32], [-3.188, 3.682, 0.32], [-1.594, 6.443, 0.32], [-1.594, 0.92, 0.32], [0.0, 3.682, 0.32], [1.594, 6.443, 0.32], [-6.377, 3.682, 2.277], [3.188, 3.682, 2.277], [-3.188, 3.682, 2.277], [-1.594, 6.443, 2.277], [-1.594, 0.92, 2.277], [0.0, 3.682, 2.277], [1.594, 6.443, 2.277], [-4.783, 2.761, 2.917], [-3.188, 5.522, 2.917], [-1.594, 2.761, 2.917], [0.0, 5.522, 2.917], [0.0, 0.0, 2.917], [1.594, 2.761, 2.917], [3.188, 5.522, 2.917], [-4.782, 2.757, 4.868], [-3.189, 5.519, 4.877], [-1.594, 2.759, 4.868], [-0.0, 5.521, 4.87], [0.002, -0.002, 4.87], [1.594, 2.76, 4.876], [3.191, 5.52, 4.876], [-6.374, 3.676, 5.504], [3.189, 3.68, 5.503], [-3.188, 3.672, 5.508], [-1.591, 6.444, 5.504], [-1.588, 0.922, 5.507], [-0.006, 3.682, 5.508], [1.592, 6.442, 5.504], [-6.375, 3.676, 7.457], [1.597, 6.442, 7.458], [-1.591, 6.437, 7.458], [-1.591, 0.924, 7.462], [-0.006, 3.675, 7.464], [-3.184, 3.67, 7.464], [3.189, 3.678, 7.468], [-3.175, 5.507, 8.058], [3.192, 5.535, 8.064], [1.58, 2.749, 8.064], [0.003, -0.003, 8.107], [0.004, 5.518, 8.108], [-4.782, 2.756, 8.119], [-1.594, 2.756, 8.138], [-3.241, 5.548, 10.02], [3.182, 5.451, 10.028], [1.654, 2.781, 10.027], [0.008, 0.001, 10.057], [-0.0, 5.516, 10.061], [-4.776, 2.746, 10.076], [-1.596, 2.755, 10.102], [3.191, 3.673, 10.572], [-1.609, 6.434, 10.665], [-6.371, 3.689, 10.701], [1.606, 6.421, 10.704], [-1.609, 0.894, 10.706], [0.021, 3.666, 10.704], [-3.188, 3.699, 10.715], [-1.786, 6.468, 12.823], [-1.715, 0.701, 12.845], [0.235, 3.641, 12.847], [-3.312, 3.907, 12.867], [-6.224, 3.881, 12.859], [1.73, 6.194, 12.874], [-1.098, 2.474, 16.184], [-5.055, 3.874, 16.152], [2.129, 5.257, 16.182], [-1.929, 6.63, 16.235], [0.519, 7.098, 17.706], [4.495, 5.728, 17.816], [-2.669, 4.308, 17.779], [1.324, 2.938, 17.727], [-3.117, 2.1, 20.588], [-7.06, 3.491, 20.564], [0.074, 4.863, 20.371], [-3.916, 6.227, 20.569], [-1.467, 6.656, 22.054], [2.406, 5.299, 22.082], [-4.681, 3.941, 22.18], [-0.679, 2.623, 22.063]]}}], "run_times": ["structure search with the learned potential PET-MAD (155 atoms): 428 s on 16 vCPUs (Intel Xeon).", "r²SCAN relaxation in our DFT code (155 atoms): 359 s on 16 vCPUs (AMD EPYC).", "r²SCAN single point in our DFT code (155 atoms): 1,155 s on 16 vCPUs (AMD EPYC)."]}